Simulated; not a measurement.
{"series": "Ions by the loss of OMe2 from MF3(OMe2), in the gas", "what_changes": "the central atom, M", "about": "These values are gathered from the members' own records, and the series may have further members that aren't given here. A pair of members is compared in the methods that have both. The methods disagree on it if two put it in opposite orders, each by more than any stated margin, and it's otherwise too close to tell if one is within that margin. Signs are counted likewise. A percentage is null where the mean size is within the margin. Agreement between methods doesn't show that they're right.", "quantities": [{"quantity": "the threshold at 0 K of dissociative ionisation, in eV", "methods_and_checks": ["A threshold is the least energy that an electron has to bring for the parts at rest, with no barrier or resonance calculated, and a negative one means that the step gives out energy. Single points in PySCF, in a triple-zeta basis with diffuse functions (quadruple zeta for CCSD(T)), on ωB97X-D3(BJ) structures, with a shared spin–orbit shift and, unless the value is vertical, zero-point energy. A member may never have been made. Each ion has the lowest form that any start reached. Other isomers weren't searched for, and may lie lower. The check that follows covers only the members that are marked as within it. On 16 measured thresholds of dissociative ionisation (of halomethanes, three hydrides and three carbonyls), ωB97M-V is off by a mean of 0.25 eV (2.1%), which passes the limit of 3% that was set beforehand, as do its trends."], "members": [{"member": "e⁻ + BF3(OMe2) → BF3⁺ + Me2O + 2 e⁻", "note": "ωB97M-V is 0.42 eV from CCSD(T) for this value, so the main value is unsure.", "ωB97M-V": 15.82, "PBE0-D3(BJ)": 15.6, "r²SCAN-D4": 15.41, "B2GP-PLYP-D3(BJ)": 16.03, "CCSD(T)": 16.24}, {"member": "e⁻ + AlF3(OMe2) → AlF3⁺ + Me2O + 2 e⁻", "note": "ωB97M-V is 0.44 eV from CCSD(T) for this value, so the main value is unsure.", "ωB97M-V": 15.68, "PBE0-D3(BJ)": 15.45, "r²SCAN-D4": 15.3, "B2GP-PLYP-D3(BJ)": 15.93, "CCSD(T)": 16.11}, {"member": "e⁻ + GaF3(OMe2) → GaF3⁺ + Me2O + 2 e⁻", "note": "ωB97M-V is 0.44 eV from CCSD(T) for this value, so the main value is unsure.", "ωB97M-V": 15.12, "PBE0-D3(BJ)": 14.88, "r²SCAN-D4": 14.79, "B2GP-PLYP-D3(BJ)": 15.41, "CCSD(T)": 15.55}, {"member": "e⁻ + InF3(OMe2) → InF3⁺ + Me2O + 2 e⁻", "note": "ωB97M-V is 0.36 eV from CCSD(T) for this value, so the main value is unsure.", "ωB97M-V": 14.13, "PBE0-D3(BJ)": 13.88, "r²SCAN-D4": 13.76, "B2GP-PLYP-D3(BJ)": 14.4, "CCSD(T)": 14.49}], "agreement": {"margin": 0.05, "all methods": {"on_each_member's_sign": {"agree": 4, "disagree": 0}, "on_each_pair's_order": {"agree": 6, "disagree": 0}}, "PBE0-D3(BJ) against ωB97M-V": {"on_each_member's_sign": {"agree": 4, "disagree": 0}, "on_each_pair's_order": {"agree": 6, "disagree": 0}, "mean_difference": -0.235, "mean_absolute_difference_as_percent_of_the_mean_size": 1.5, "mean_absolute_difference_in_changes_between_members_as_percent_of_their_mean_size": 1.8}, "r²SCAN-D4 against ωB97M-V": {"on_each_member's_sign": {"agree": 4, "disagree": 0}, "on_each_pair's_order": {"agree": 6, "disagree": 0}, "mean_difference": -0.373, "mean_absolute_difference_as_percent_of_the_mean_size": 2.5, "mean_absolute_difference_in_changes_between_members_as_percent_of_their_mean_size": 4.4}, "B2GP-PLYP-D3(BJ) against ωB97M-V": {"on_each_member's_sign": {"agree": 4, "disagree": 0}, "on_each_pair's_order": {"agree": 6, "disagree": 0}, "mean_difference": 0.255, "mean_absolute_difference_as_percent_of_the_mean_size": 1.7, "mean_absolute_difference_in_changes_between_members_as_percent_of_their_mean_size": 4.6}, "CCSD(T) against ωB97M-V": {"on_each_member's_sign": {"agree": 4, "disagree": 0}, "on_each_pair's_order": {"agree": 6, "disagree": 0}, "mean_difference": 0.41, "mean_absolute_difference_as_percent_of_the_mean_size": 2.7, "mean_absolute_difference_in_changes_between_members_as_percent_of_their_mean_size": 3.9}}}, {"quantity": "the threshold at 0 K of dissociative attachment, with the electron on what remains, in eV", "methods_and_checks": ["A threshold is the least energy that an electron has to bring for the parts at rest, with no barrier or resonance calculated, and a negative one means that the step gives out energy. Single points in PySCF, in a triple-zeta basis with diffuse functions (quadruple zeta for CCSD(T)), on ωB97X-D3(BJ) structures, with a shared spin–orbit shift and, unless the value is vertical, zero-point energy. A member may never have been made. Each ion has the lowest form that any start reached. Other isomers weren't searched for, and may lie lower. Thresholds of attachment aren't checked against measurements."], "members": [{"member": "e⁻ + BF3(OMe2) → BF3⁻ + Me2O", "ωB97M-V": 1.18, "PBE0-D3(BJ)": 0.98, "r²SCAN-D4": 0.99, "B2GP-PLYP-D3(BJ)": 1.17, "CCSD(T)": 1.25}, {"member": "e⁻ + AlF3(OMe2) → AlF3⁻ + Me2O", "ωB97M-V": 0.68, "PBE0-D3(BJ)": 0.41, "r²SCAN-D4": 0.47, "B2GP-PLYP-D3(BJ)": 0.62, "CCSD(T)": 0.62}, {"member": "e⁻ + GaF3(OMe2) → GaF3⁻ + Me2O", "ωB97M-V": -0.56, "PBE0-D3(BJ)": -0.65, "r²SCAN-D4": -0.63, "B2GP-PLYP-D3(BJ)": -0.46, "CCSD(T)": -0.41}, {"member": "e⁻ + InF3(OMe2) → InF3⁻ + Me2O", "ωB97M-V": -1.28, "PBE0-D3(BJ)": -1.38, "r²SCAN-D4": -1.37, "B2GP-PLYP-D3(BJ)": -1.25, "CCSD(T)": -1.2}], "agreement": {"margin": 0.05, "all methods": {"on_each_member's_sign": {"agree": 4, "disagree": 0}, "on_each_pair's_order": {"agree": 6, "disagree": 0}}, "PBE0-D3(BJ) against ωB97M-V": {"on_each_member's_sign": {"agree": 4, "disagree": 0}, "on_each_pair's_order": {"agree": 6, "disagree": 0}, "mean_difference": -0.165, "mean_absolute_difference_as_percent_of_the_mean_size": 17.8, "mean_absolute_difference_in_changes_between_members_as_percent_of_their_mean_size": 7.4}, "r²SCAN-D4 against ωB97M-V": {"on_each_member's_sign": {"agree": 4, "disagree": 0}, "on_each_pair's_order": {"agree": 6, "disagree": 0}, "mean_difference": -0.14, "mean_absolute_difference_as_percent_of_the_mean_size": 15.1, "mean_absolute_difference_in_changes_between_members_as_percent_of_their_mean_size": 6.0}, "B2GP-PLYP-D3(BJ) against ωB97M-V": {"on_each_member's_sign": {"agree": 4, "disagree": 0}, "on_each_pair's_order": {"agree": 6, "disagree": 0}, "mean_difference": 0.015, "mean_absolute_difference_as_percent_of_the_mean_size": 5.4, "mean_absolute_difference_in_changes_between_members_as_percent_of_their_mean_size": 6.0}, "CCSD(T) against ωB97M-V": {"on_each_member's_sign": {"agree": 4, "disagree": 0}, "on_each_pair's_order": {"agree": 6, "disagree": 0}, "mean_difference": 0.06, "mean_absolute_difference_as_percent_of_the_mean_size": 9.7, "mean_absolute_difference_in_changes_between_members_as_percent_of_their_mean_size": 7.4}}}]}